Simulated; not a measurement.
{"formula": "K3NpO2F5", "space_group": "I4_1/amd", "property": "Bader charges", "method": {"name": "r²SCAN+U (U = 1 eV on Np), with Bader's analysis of the density", "program": "our DFT code", "known_error": "In our tests on over 100 crystals, our DFT code's and VASP's mean charges of an element differed by 0.01 e in the median, and by about 0.3 e at most, in perchlorates, where our DFT code's match a calculation with all the electrons."}, "notes": ["A Bader charge is not an oxidation state: in a salt it's usually smaller, and in an alloy it also counts how the atoms share the space.", "Our own script averages the atoms' charges, and gives any maximum of the density on a bond between two like atoms of a non-metal or metalloid to those atoms.", "The values leave out spin–orbit coupling.", "The remaining notes are on the crystal's structure and ground state.", "The ground state's moments on neptunium are the spins alone, without the orbital moments that spin–orbit coupling brings. The real moments on neptunium, and their order, may be quite different, or they may vanish.", "With spin–orbit coupling a gap in r²SCAN+U is usually too narrow, so it needn't be nearer the real one than the gap without.", "r²SCAN+U can choose the wrong magnetic order, or give one to a crystal that really has none."], "caution": "The crystal's structure or ground state is in some doubt; see the notes after the results.", "values": {"mean_charges_e": {"K": 0.9, "Np": 3.04, "O": -0.93, "F": -0.78}, "mean_basin_volumes_Å3": {"K": 19.9, "Np": 13.6, "O": 18.9, "F": 15.6}}, "structure": {"origin_choice": 2, "cell": {"a": 9.174, "c": 18.073}, "sites": [["K", "4a", 0, 0.75, 0.125], ["K", "4b", 0, 0.25, 0.375], ["K", "16f", 0.2061, 0, 0], ["Np", "8e", 0, 0.25, 0.1477], ["O", "16h", 0, 0.0546, 0.6012], ["F", "8e", 0, 0.25, 0.0197], ["F", "16h", 0, 0.0182, 0.1034], ["F", "16h", 0, 0.1021, 0.2462]], "relaxed_in": "r²SCAN+U (U = 1 eV on Np)", "starting_structure": "a calculated one from the Materials Project"}, "ground_state": {"method": "r²SCAN+U", "program": "our DFT code", "energy_above_hull_meV_per_atom": 0, "magnetic_order": "ferromagnetic", "kind_of_order_is_decided_in_this_method": false}, "notes_on_the_results": {"notes": ["The remaining notes are on the crystal's structure and ground state.", "The magnetic order is undecided, since the lowest states are too close to rank with confidence.", "The ground state's band edges weren't searched for again with spin–orbit coupling, so its gap with that may be too wide."]}, "run_times": {"this_property": ["Our DFT code, r²SCAN+U single point with Bader charges (44 atoms, 75 k-points, spin-polarised): 77 s on 16 vCPUs (AMD EPYC)."]}}